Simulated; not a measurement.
{"formula": "PtGa2Br8", "space_group": "C2/m", "property": "refractive index and optical absorption", "method": {"name": "r²SCAN+rVV10 by independent particles, moved to HSE06's gap, without excitons, local fields, phonons or spin–orbit coupling", "program": "dft", "known_error": "In our tests on three crystals of molecules or rare-gas atoms the refractive index was 6 to 9% too high, partly because their relaxed cells are denser than the measured ones."}, "notes": ["If p, d or f levels of Pt form a band edge, spin–orbit coupling mixes them, which can brighten a weak or forbidden transition, though not one that parity forbids, and can shrink the spread between polarisations.", "The onsets rest on HSE06's gap, which is too narrow in such crystals, and leave out excitons, which lower a real edge and so take back much of that error, or reverse it. In our two tests, that gap lay 0.3 and 0.4 eV above the measured edge of absorption.", "Coordinates of k are in the reciprocal axes of the conventional cell.", "The remaining notes are on the crystal's structure and ground state.", "In a crystal of molecules, the gap in r²SCAN+rVV10 was typically 35 to 45% narrower than by G₀W₀ in our tests.", "With spin–orbit coupling a gap in r²SCAN+rVV10 is usually too narrow, so it needn't be nearer the real one than the gap without."], "caution": "Some of these results are doubtful; see the notes after them.", "values": {"refractive_index_at_long_wavelengths": 1.96, "electronic_permittivity": 3.85, "refractive_index_at_589_nm": 2.02, "refractive_index_at_589_nm_by_polarisation": {"at 30° from c": 1.95, "along b": 1.98, "at 35° from a": 2.14}, "birefringence_at_long_wavelengths": 0.167, "birefringence_at_589_nm": 0.193, "abbe_number": 20, "onset_of_direct_absorption_at_1_per_μm_eV": 3.43, "onset_above_band_gap_eV": 0.16, "onset_of_direct_absorption_at_10_per_μm_eV": 4.11, "direct_absorption_at_589_nm_per_μm": 0, "efficiency_of_an_ideal_solar_cell_0.5_μm_thick_by_direct_absorption_percent": 1.3}, "structure": {"cell": {"a": 12.583, "b": 7.622, "c": 7.173, "beta": 94.67}, "sites": [["Pt", "2a", 0, 0, 0], ["Ga", "4i", 0.2156, 0, 0.3323], ["Br", "4i", 0.1624, 0, 0.6302], ["Br", "4i", 0.394, 0, 0.3049], ["Br", "8j", 0.1198, 0.2235, 0.1433]], "relaxed_in": "r²SCAN+rVV10", "starting_structure": "a calculated one, made by putting other elements into a structure from the Materials Project or the Crystallography Open Database and relaxing it with the learned potential PET-OMat"}, "ground_state": {"method": "r²SCAN+rVV10", "program": "dft", "energy_above_hull_meV_per_atom": 15, "magnetic_order": "none"}, "notes_on_the_results": {"notes": ["Every transition is moved up by 1.12 eV, which makes the least direct gap 3.31 eV, as in HSE06. The band gap in HSE06 is 3.27 eV, and without phonons nothing is absorbed between the two.", "The transition across r²SCAN+rVV10's least direct gap, at the zone-boundary point k = (0.5, 0.5, 0), is forbidden or nearly so: its Kane energy 2|p|²/m is under 0.01 eV. The first transition at that point whose mean Kane energy is 1 eV or more lies 1.88 eV higher.", "Some polarisation reaches 1 per μm at 3.39 eV, and at 4.48 eV all of them do, a spread of 1.09 eV. The first polarisation lies at 34° from a and the last at 33° from c, 86° apart. In between, the strongest absorption falls back to 0.02 per μm, at 3.80 eV.", "Up to 10 eV, the mean ε₂, smoothed by 0.1 eV, has 5 peaks, of which the lowest in energy and the most prominent are 0.24 at 3.6 eV, 2.9 at 5.1 eV, 3.6 at 5.8 eV and 4.9 at 7.3 eV.", "Spin–orbit coupling, which is left out, narrows the least direct gap by 0.17 eV, and may move the onsets by as much."]}, "run_times": {"this_property": ["HSE06 single point with band energies (11 atoms, 36 k-points, bands at 4 k-points): 21 s on 16 vCPUs (Intel Xeon).", "r²SCAN+rVV10 single point with independent-particle optics (11 atoms, 50 k-points, 115 bands, k·p interpolation between the k-points): 1.9 min on 4 vCPUs (Intel Xeon).", "r²SCAN+rVV10 single point with independent-particle optics (11 atoms, 50 k-points, 1 k-point for the optics, 27 empty bands): 55 s on 4 vCPUs (Intel Xeon).", "Together these used 17 vCPU-minutes."]}}